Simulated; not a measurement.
{"formula": "TiNi", "space_group": "Pm-3m", "property": "the elastic constants, and the bulk, shear and Young's moduli", "method": {"name": "small strains, starting from the crystal as relaxed in r²SCAN+D4", "program": "our DFT code", "run_in": "r²SCAN+D4", "as_run": ["Our DFT code strained the relaxed crystal, in r²SCAN+D4."], "in_general": "The cell is strained slightly along each independent direction, its atoms are relaxed, and the elastic constants are read from the stresses, in the ground state's own method and magnetic order. The moduli are Hill's means for a dense polycrystal at 0 K. They say how a perfect crystal gives at first, and nothing of when it yields or breaks. Our DFT code, VASP or ABINIT gives the forces and stresses, and our own scripts fit the constants to them. Outside our DFT code they also relax the atoms, and they correct VASP's stress for its cutoff."}, "notes": ["Our DFT code strained the relaxed crystal, in r²SCAN+D4."], "structure": {"cell": {"a": 2.982}, "sites": [["Ti", "1a", 0, 0, 0], ["Ni", "1b", 0.5, 0.5, 0.5]], "relaxed_in": "r²SCAN+D4", "starting_structure": "a calculated one from the Materials Project"}, "values": {"bulk_modulus_in_GPa": 176, "shear_modulus_in_GPa": 35, "Young's_modulus_in_GPa": 98}, "notes_on_the_results": {"notes": ["Elastic constants in GPa (atoms relaxed under strains of about 2%): C₁₁ = 205, C₁₂ = 162, C₄₄ = 48.0.", "A polycrystal, by Hill's mean: bulk modulus 176 GPa, shear modulus 34.8 GPa, Young's modulus 97.9 GPa, Poisson's ratio 0.41.", "A scan of these strained cells with the program dftd4 found no sharp step in D4."]}, "run_times": {"this_calculation": ["Our DFT code, r²SCAN+D4 relaxation in a fixed cell for the elastic constants, 2 runs (2 atoms, 27×27×27 k-mesh, 1 step): 10 to 25 s each on 16 vCPUs.", "Our DFT code, r²SCAN+D4 relaxation in a fixed cell for the elastic constants (2 atoms, 27×27×27 k-mesh, 1 step): 9 s on 4 vCPUs (Intel Xeon).", "dftd4, D4 dispersion coefficients under strain (2 atoms): 1 s on 4 vCPUs (AMD EPYC).", "Together these used 10 vCPU-minutes."]}}